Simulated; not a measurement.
{"what": "Modifying a surface, as before an etch: added H, on bare Cu(111)", "coverage": "3 H atoms in the cell, which is 4.6 per nm², or 1/4 for each (1×1) cell of the unreconstructed face", "series": "The coverage changes, through 1, 3, 4, 6, 9, 12 and 18 in the cell.", "method": "Plane-wave PAW DFT in our DFT code, with a smooth cutoff centred on 570 eV, a shifted 4×4 mesh, a dipole correction, and Gaussian smearing of 0.2 eV, extrapolated to zero. Slabs and gases were relaxed in r²SCAN+rVV10. RPBE and rev-vdW-DF2 are single points on the r²SCAN+rVV10 structures and lattice, and of those only rev-vdW-DF2 has dispersion. The cell keeps the untreated lattice, so a modified layer can be strained. Energies have no zero-point, thermal or spin–orbit terms, and none is a barrier. Each slab's energy had a search for lower electronic states, spin-polarised ones included. Each gas is the lowest of a few shapes, in each functional's own lowest spin, which needn't be the measured ground state.", "starting_surface": "Cu₆₀, over 65.9 Å². The slab was cut from the bulk crystal, with 5 atomic layers. The lowest 2 are held at the bulk's places.", "search": "Basin hopping with short anneals, on the learned potentials PET-MAD-XS and PET-MAD-S (1.6), which have no spin, tried 8,554 structures, with the added atoms on the surface, in its bonds and beneath it. The lowest structures with other added elements were also tried here, first on a learned potential. The surface's own atoms could move, but none was added or lost. A structure didn't count if a molecule had come off (but for a hydride that hydrogen bonds hold), if two like added atoms had bonded, if one lay among the held atoms, or if it stood over 6 Å above the starting top. DFT calculated 16 of them and relaxed 11, with PET-MAD-S choosing the optimiser's steps. DFT ranked them without spin, apart from the few that had a search for lower states. The lowest in this cell needn't be the real surface's form, nor one that it can reach.", "known_errors": "This kind's check against measurements passed for structures, and missed for energies and levels. In r²SCAN+rVV10, 25 bond lengths of adatoms on metals, Si and Ge were off by a mean 1.3% (0.03 Å), and the commonest site was right in all 30 layers, though for I on Ni(100) the lowest structure was a rebuilt one, and not the measured overlayer. It overbound H, O, Cl and I on metals by a mean 12% of the bond to the free atom (0.41 eV in 14 cases, against a mark of 8%), and by 28% in the four with a halogen. On those 14, rev-vdW-DF2 erred by 12% and RPBE by 5%. They take the lowest calculated coverage, which can be below the measured one. In r²SCAN+rVV10, eight changes of a work function, ionisation energy or electron affinity were off by a mean 38% (0.51 eV, against a mark of 25%), and 11 of 12 measured signs were right. The largest error was 87% (2.6 eV), for O on diamond, where the search found a rebuilt layer that the real surface needn't have. Against nine measured enthalpies of reactions among main-group gases, the bare electronic energies were off by a mean 2% (0.16 eV) in r²SCAN+rVV10, 8% in RPBE, 5% in rev-vdW-DF2 and 2% in HSE06. Against four of tungsten's fluorides, which also lack spin–orbit coupling, r²SCAN+rVV10 overbound by a mean 7% (0.9 eV). Removal energies haven't been checked against measurements, and aren't etch rates. They can jump by several eV between coverages, with how well the hole heals. Of about 1,600 whose remaining atoms another calculation also reached, a fifth were over 10% lower with the rest in its lowest known form. RPBE's removal energies can be far below the others'. In one test each on Si, TiN and HfO₂, relaxing the slabs in RPBE at its own volume raised them by 1, 5 and 19% (up to 0.65 eV), which closed under a fifth of that difference. A second search, twice as hard and from another seed, ended over 0.05 eV a cell above or below the first in 3 of 78 plain overlayers, and in 33 of 76 rebuilt layers. Those 33 differed by a median 3% of the mean reaction energy (0.04 eV), and four by over 10%. On the same structures and one k-point, VASP differed from our DFT code by a mean 0.7% in both 173 reaction energies (0.01 eV) and 100 removal energies (0.03 eV).", "lowest_structure_in_r²SCAN+rVV10": "The added atoms lie on the surface, and break none of its back bonds.", "reaction_energies_eV (negative is downhill)": [{"reaction": "1/2 H₂(g) → H(surface)", "mean_from_the_starting_surface": {"r²SCAN+rVV10": -0.37, "RPBE": -0.07, "rev-vdW-DF2": -0.21}, "methods_on_its_sign": "they agree", "mean_from_1_to_3_in_the_cell": {"r²SCAN+rVV10": -0.36, "RPBE": -0.08, "rev-vdW-DF2": -0.21}}, {"reaction": "H(g) → H(surface)", "mean_from_the_starting_surface": {"r²SCAN+rVV10": -2.7, "RPBE": -2.36, "rev-vdW-DF2": -2.64}, "methods_on_its_sign": "they agree"}], "taking_off_an_atom": {"about": "The energy to take one atom of the surface into the gas, alone or with ligands from within 5 Å. PET-MAD-S ranked up to 12 unlike atoms that have enough within that reach, mostly with only their own and the nearest others, and DFT relaxed what the easiest of those left behind. That had no further search, so each value is an upper bound on its reaction's energy in this cell. A lone atom was taken from a modified site. Bonds and moves are net changes, since a like atom can drop into the hole. Only these products were tried.", "from_this_surface": [{"leaves_as": "Cu(g)", "its_unpaired_electrons_in_r²SCAN+rVV10": 1, "energy_eV": {"r²SCAN+rVV10": 4.96, "RPBE": 3.61, "rev-vdW-DF2": 4.29}, "methods_on_the_sign": "they agree", "bonds_cut": {"Cu–Cu": 9, "Cu–H": 2}, "net_bonds_gained_by_the_rest": {"Cu–H": 2}, "atoms_tried": 2, "largest_move_of_the_rest_Å": 1.38, "with_the_rest_in_its_lowest_known_form": {"about": "Another calculation reached a lower structure of the remaining atoms, by taking CuH off the surface with added H (4 in the cell). Getting there from this one may take several hops, which weren't calculated.", "energy_eV": {"r²SCAN+rVV10": 4.86, "RPBE": 3.52, "rev-vdW-DF2": 4.2}}}, {"leaves_as": "CuH(g)", "its_unpaired_electrons_in_r²SCAN+rVV10": 0, "energy_eV": {"r²SCAN+rVV10": 4.64, "RPBE": 3.13, "rev-vdW-DF2": 3.84}, "methods_on_the_sign": "they agree", "bonds_cut": {"Cu–Cu": 9, "Cu–H": 3}, "its_ligands": "It had none of its 1 ligand, and took 1 from other atoms.", "atoms_tried": 6, "largest_move_of_the_rest_Å": 0.07}], "from_the_starting_surface": [{"leaves_as": "Cu(g)", "its_unpaired_electrons_in_r²SCAN+rVV10": 1, "energy_eV": {"r²SCAN+rVV10": 5.08, "RPBE": 3.77, "rev-vdW-DF2": 4.41}, "methods_on_the_sign": "they agree", "bonds_cut": {"Cu–Cu": 9}, "atoms_tried": 1, "largest_move_of_the_rest_Å": 0.04}]}, "the_modified_layer": {"about": "All in r²SCAN+rVV10, as means over each group. For the surface's own atoms, two numbers are the values before and after the modification. Bonds are judged by distance. A back bond joins two of the starting surface's atoms, other than H and terminal groups, and counts as broken once it's 25% longer or another atom has gone into it. ICOHP (more negative for a stronger covalent bond, and not a bond energy) and the bond order ICOBI come from our DFT code's own, still provisional projection, and compare only between bonds of the same elements. Bader's charges are left out where their basins are in doubt. Löwdin's depend on the projection, and show only trends.", "added_atoms": [{"atoms": "2 H, bonded to 3 Cu, in an hcp hollow", "height_over_those_Å": 0.93, "Bader_charge_e": -0.29, "Löwdin_charge_e": -0.37, "H–Cu": {"length_Å": 1.724, "ICOHP_eV": -1.3, "ICOBI": 0.17}}, {"atoms": "1 H, bonded to 3 Cu, in an fcc hollow", "height_over_those_Å": 0.92, "Bader_charge_e": -0.3, "Löwdin_charge_e": -0.37, "H–Cu": {"length_Å": 1.724, "ICOHP_eV": -1.29, "ICOBI": 0.17}}], "lowest_and_highest_added_atom_over_the_starting_top_Å": [0.98, 1.0], "mean_distance_to_the_nearest_like_added_atom_Å": {"H": 2.95}, "the_surface's_atoms": [{"atoms": "5 Cu, bonded to 1 H of the added atoms", "rise_Å": 0.03, "Bader_charge_e": [-0.03, 0.08], "change_of_Löwdin_charge_e": 0.14, "back_bonds_an_atom": {"before": 9.0, "kept": 9.0}, "kept_back_bonds": {"to": "Cu", "length_Å": [2.513, 2.521], "ICOHP_eV": [-0.86, -0.8], "ICOBI": [0.123, 0.114]}}, {"atoms": "2 Cu, bonded to 2 H of the added atoms", "rise_Å": 0.1, "Bader_charge_e": [-0.03, 0.19], "change_of_Löwdin_charge_e": 0.26, "back_bonds_an_atom": {"before": 9.0, "kept": 9.0}, "kept_back_bonds": {"to": "Cu", "length_Å": [2.513, 2.544], "ICOHP_eV": [-0.86, -0.71], "ICOBI": [0.123, 0.1]}}], "broken_back_bonds_in_the_cell": 0}, "levels_eV": {"work_function_before_and_after": {"r²SCAN+rVV10": [4.95, 4.93], "RPBE": [4.66, 4.66], "rev-vdW-DF2": [5.06, 5.04]}, "its_change": {"r²SCAN+rVV10": -0.02, "RPBE": 0.0, "rev-vdW-DF2": -0.02}}, "other_structures": {"others_that_r²SCAN+rVV10_relaxed_to_within_0.01_to_0.2_eV_a_cell": 6, "some_with_other_sites_or_bonds (which needn't be the next lowest)": [{"r²SCAN+rVV10_energy_above_this_one_eV_a_cell": 0.02, "added_atoms": "2 H bonded to 3 Cu, in an fcc hollow; 1 H bonded to 3 Cu, in an hcp hollow. Broken bonds of the surface's own: 0."}, {"r²SCAN+rVV10_energy_above_this_one_eV_a_cell": 0.18, "added_atoms": "3 H bonded to 3 Cu. Broken bonds of the surface's own: 12. New ones: 12."}]}, "structure": {"about": "Relaxed in r²SCAN+rVV10, in Cartesian Å, and without its 36 deepest atoms.", "cell": [[8.721, 0.0, 0.0], [-4.36, 7.553, 0.0], [0.0, 0.0, 28.0]], "added": ["H 4.34 0.02 11.20", "H -1.47 5.01 11.18", "H 2.94 7.55 11.18"], "others": ["Cu -0.73 6.28 10.30", "Cu 1.45 7.54 10.29", "Cu -0.73 3.78 10.22", "Cu 7.97 1.26 10.22", "Cu -2.90 5.05 10.22", "Cu 3.63 1.25 10.22", "Cu 3.62 6.30 10.22", "Cu 1.47 4.99 10.17", "Cu 5.80 2.53 10.17", "Cu 3.64 3.77 10.17", "Cu 1.45 2.51 10.17", "Cu 1.44 0.02 10.17", "Cu 0.72 6.29 8.17", "Cu 7.27 2.51 8.17", "Cu 5.08 6.28 8.17", "Cu 2.91 2.49 8.16", "Cu 5.09 3.78 8.16", "Cu 0.71 3.77 8.16", "Cu 2.90 5.04 8.16", "Cu 0.71 1.25 8.15", "Cu 5.09 1.25 8.15", "Cu -1.46 7.54 8.15", "Cu -1.45 5.05 8.13", "Cu 2.88 7.55 8.13"]}, "run_times": ["r²SCAN+rVV10 relaxation of the starting surface in our DFT code, with other functionals' single points (60 atoms): 831 s on 16 vCPUs (AMD EPYC).", "r²SCAN+rVV10 relaxations of a gas in our DFT code, with other functionals' single points, 4 runs (1 to 2 atoms): 29 to 164 s each on 8 vCPUs (AMD EPYC).", "r²SCAN+rVV10 relaxations with the treatment undone, in our DFT code (60 atoms): 66 s on 32 vCPUs (AMD EPYC).", "r²SCAN+rVV10 relaxations of the surfaces that products leave behind, in our DFT code, with other functionals' single points, 2 runs (59 to 61 atoms): 465 to 1,909 s each on 32 vCPUs (AMD EPYC).", "basin hopping on the learned potentials PET-MAD-XS and PET-MAD-S (1.6), 2 runs (63 atoms): 633 to 741 s each on 16 vCPUs (AMD EPYC, Intel Xeon).", "r²SCAN+rVV10 relaxations of a coverage's candidates in our DFT code, with other functionals' single points (63 atoms): 2,348 s on 32 vCPUs (Intel Xeon).", "relaxations with a learned potential, and not DFT (63 atoms): 1 s on one shared H100."]}